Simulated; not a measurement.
{"formula": "TiW", "space_group": "P2_1/m", "property": "relaxed structure and formation energy", "method": {"name": "r²SCAN", "program": "dft", "known_error": "On alloys and other crystals with few anions or none in our tests, it missed measured formation enthalpies by 0.05 eV per atom and volumes by 1.5% on average. Its competing phases and elements may have used any of our builds. Put on one zero, their energies agreed within 0.13 meV per atom in nine of ten, but about one magnetic run in fifty ended in another state."}, "notes": ["A learned potential took the relaxation's first steps, and DFT finished it. No distortion of lower symmetry was looked for, except any that an order of spins or orbitals brings, so the crystal may be unstable against one.", "The values with spin–orbit coupling rest on a further run, with no atom moved. All the others leave it out.", "The hull is built from a list of measured and predicted phases of these elements, in the same method. Most of those were relaxed by a learned potential and then loosely by DFT, which in a few left the potential's cell as it was.", "In our tests the cohesive energies of 22 transition metals missed by 0.4 eV per atom on average, and a compound carries its elements' errors in proportion.", "The states at the Fermi level are averaged over about 0.1 eV.", "A label such as Ti1 counts that element's sites, in the structure's order.", "The formation energy is relative to ω-Ti (lower in r²SCAN than its usual form) and bcc W."], "structure": {"cell": {"a": 6.39, "b": 4.504, "c": 6.922, "beta": 103.75}, "sites": [["Ti", "2e", 0.0384, 0.25, 0.1571], ["Ti", "2e", 0.3877, 0.25, 0.5062], ["Ti", "2e", 0.8686, 0.25, 0.507], ["W", "2e", 0.2129, 0.25, 0.8308], ["W", "2e", 0.5403, 0.25, 0.1622], ["W", "2e", 0.7044, 0.25, 0.8348]], "relaxed_in": "r²SCAN", "before_relaxation": {"source": "a calculated one from the Open Quantum Materials Database", "space_group": "P2_1/m", "cell": {"a": 6.371, "b": 4.515, "c": 6.935, "beta": 103.41}, "sites": [["Ti", "2e", 0.0392, 0.25, 0.1588], ["Ti", "2e", 0.3845, 0.25, 0.5044], ["Ti", "2e", 0.8698, 0.25, 0.5067], ["W", "2e", 0.2107, 0.25, 0.8306], ["W", "2e", 0.5409, 0.25, 0.163], ["W", "2e", 0.7058, 0.25, 0.8335]]}}, "values": {"formation_energy_eV_per_atom": 0.036, "energy_above_hull_meV_per_atom": 90, "cohesive_energy_eV_per_atom": 6.29, "band_gap_eV": 0.0, "states_at_fermi_level_per_eV_per_atom": 1.3, "unenhanced_sommerfeld_coefficient_mJ_per_K2_per_mol_of_atoms": 3.06, "density_g_per_cm3": 11.93, "volume_Å3_per_atom": 16.13, "magnetic_order": "none", "formation_energy_with_spin_orbit_eV_per_atom": 0.046, "band_gap_with_spin_orbit_eV": 0.0, "states_at_fermi_level_with_spin_orbit_per_eV_per_atom": 1.32, "dimensions_of_bonding": 3, "is_polar": false, "nearest_neighbours_Å": {"Ti–W": 2.66, "W–W": 2.71}, "neighbours": {"Ti1": "8 W (6 at 2.70 to 2.78 and 2 at 3.19 to 3.20 Å) and 6 Ti at 2.87 to 3.19 Å", "Ti2": "7 W (3 at 2.66 to 2.78 and 4 at 3.17 to 3.21 Å) and 7 Ti at 2.68 to 3.32 Å", "Ti3": "5 W (3 at 2.72 to 2.78 and 2 at 3.20 Å) and 9 Ti at 2.77 to 3.32 Å", "W1": "7 W (3 at 2.71 to 2.74 and 4 at 3.13 to 3.26 Å) and 7 Ti (5 at 2.74 to 2.78 and 2 at 3.20 Å)", "W2": "8 W (2 at 2.71, 4 at 2.74 and 2 at 3.14 Å) and 6 Ti (2 at 2.78 and 4 at 3.17 to 3.20 Å)", "W3": "7 Ti (5 at 2.66 to 2.78 and 2 at 3.21 Å) and 7 W (3 at 2.71 to 2.74 and 4 at 3.13 to 3.26 Å)"}, "lowest_mixture_of_other_formulas": [{"formula": "TiW4", "space_group": "R-3m", "share_of_atoms": 0.625, "formation_energy_eV_per_atom": -0.085, "structure_is_from": "our own calculations"}, {"formula": "Ti", "share_of_atoms": 0.375}], "energy_above_that_mixture_meV_per_atom": 90}, "notes_on_the_results": {"notes": ["Another structure of this formula, one from OQMD in space group Cmmm, lies 45 meV per atom below the crystal. That structure has a formation energy of −0.008 eV per atom and 16.0 Å³ per atom, and is listed with 10 atoms in its primitive cell. On its own mesh of k-points, that structure's gap is zero in r²SCAN.", "No lower state came from starting with parallel or opposed spins."]}, "run_times": {"relaxation_and_ground_state": ["The learned potential PET-MAD, first guess at the structure, which DFT may not use (12 atoms): 24 s on 4 vCPUs (Intel Xeon).", "r²SCAN single point, 4 runs (12 atoms): from 18 s (168 k-points, light settings) to 45 s (48 k-points, spin-polarised) on 4 vCPUs (Intel Xeon), summing to 1.8 min.", "r²SCAN single point, 18 runs: from 7 s (12 atoms, 168 k-points, spin-polarised, light settings) to 77 s (24 atoms, 100 k-points, spin-polarised, light settings) on 16 vCPUs, summing to 7.1 min.", "r²SCAN relaxation, 2 runs (12 atoms): 21 s (448 k-points, 6 steps) and 33 s (210 k-points, 7 steps) on 16 vCPUs.", "r²SCAN single point with band energies (12 atoms, 240 k-points, bands at 334 k-points): 42 s on 16 vCPUs (Intel Xeon).", "r²SCAN single point with density of states (12 atoms, 120 k-points, 960-point k-mesh for the density of states): 15 s on 16 vCPUs (Intel Xeon).", "r²SCAN+SOC single point with density of states (12 atoms, 120 k-points, 960-point k-mesh for the density of states): 42 s on 16 vCPUs (AMD EPYC).", "Together these used 2.7 vCPU-hours."]}}